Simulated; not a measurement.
{"what": "One Ar atom of 25 eV hits bare W(110), after adding 14.2 O per nm², along the normal, as an ion from a plasma would", "aimed_at": "point 2 of an evenly scattered sequence", "series": "Other records change one of the energy, the projectile, the angle, the aim and the surface.", "method": "Born–Oppenheimer dynamics on r²SCAN forces from plane-wave PAW DFT in VASP, at a cutoff of 400 eV, with the PAW files W_sv_GW, O_GW_new and Ar_GW, the Γ point, Gaussian smearing of 0.2 eV and no dipole correction. Our script moved the atoms by velocity Verlet, with a varying time step. The slab was relaxed in r²SCAN, to forces of 0.02 eV/Å, and starts at rest, with no thermal or zero-point motion. The Ar arrives as a neutral atom with 25 eV far from the surface, and stands for an ion that has been neutralised on its way in. The atoms at the slab's back are on weak springs, with friction and a mass of at least 16 daltons, so that they take up the shock as a deep solid would. Atoms over 5.4 Å to the side of the first contact have a weaker friction, which takes up what would have spread sideways, unless the projectile has touched them or they're off their sites. Spin-polarised states are tried as atoms come loose, but only for H and for those with two or more unpaired electrons when free, and not always for fast ones, which can be taken out from 1 Å beyond a bond's length. If a trial's state is lower, and the atom or group that gains the moment is loose, that gets the difference back as motion, having been pulled back by too high a state. Otherwise the difference is lost. Whatever comes clear of the slab is taken out of the cell, and its energy is corrected for the rest of its way by calculating it and the slab apart. The run ends 60 fs after the last atom had 1 eV or was on its way out, or at a limit of time or steps. It goes on for up to 510 fs after the hardest collision while a halogen, or a projectile heavier than He, is driven in and most of the energy is potential, since it may then rebound. If a bond has changed, an atom other than H is over 2 Å from its place, or the slab has gained or lost an atom, it's then relaxed with its back held, which is a sudden quench.", "surface": "The slab was cut from the bulk crystal, with 5 atomic layers. The lowest 2 are held at the bulk's places. The modified layer is the lowest of 25,425 structures that a search on learned potentials tried, of which r²SCAN+rVV10 in our DFT code relaxed and ranked the best. It needn't be the form that a plasma leaves. For this impact it was repeated sideways, to 2.17 times the area. The cell is W₁₃₀O₂₆, over 184 Å², and 10.1 Å thick. Here only 26 atoms count as its back, and the rest are free.", "known_errors": "This is one trajectory, and no yield or mean. The first collision changes smoothly with the aim and the energy, but what leaves and what damage stays can change wholly with a shift of a few tenths of an Å, as a real surface's vibrations would bring. The surface is undamaged, where one under a plasma is soon disordered. The electrons stay in their ground state, so an ion's neutralisation energy and any heating of the electrons are left out. Along the part of its path that lies no more than 1 Å outside the slab, Lindhard and Scharff's formula puts the projectile's loss to them at 0.6 eV (2% of its energy), which is only a rough guide for so slow an atom. The usual cells' sizes and frictions were tested with the learned potential NEP89 and a ZBL repulsion, on 780 impacts of Ar at 25 to 75 eV on 13 surfaces, against cells of about 800 to 1,500 atoms, which for the amorphous ones were wider but no deeper. The projectile's fate was the same in 97%, and the energy that it kept differed by a mean 0.4% of the impact's. Where either cell lost an atom off its top, both lost as many in about 70%. The counts of broken bonds differed by 28% of their mean. This sort of impact hasn't been checked against measurements.", "depths": "Depths count down from the host's top, which is the highest atom of its own elements in the slab at rest, outside any loose molecule, and are negative above that. Bonds are judged by distance.", "first_atoms_near_the_line_of_flight_in_r²SCAN": [{"atom": "O", "depth_Å": -1.19, "off_the_line_by_Å": 0.76, "bonded_to": "3 W", "its_shortest_bond_Å": 1.99, "Bader_charge_e": -1.05}, {"atom": "O", "depth_Å": -1.19, "off_the_line_by_Å": 1.98, "bonded_to": "3 W", "its_shortest_bond_Å": 1.99, "Bader_charge_e": -1.05}, {"atom": "W", "depth_Å": 0.0, "off_the_line_by_Å": 1.11, "bonded_to": "10 W and 3 O", "its_shortest_bond_Å": 1.99, "Bader_charge_e": 1.02}, {"atom": "W", "depth_Å": 2.24, "off_the_line_by_Å": 0.49, "bonded_to": "14 W", "its_shortest_bond_Å": 2.73, "Bader_charge_e": 0.02}], "outcome_in_r²SCAN": "The Ar is reflected, and keeps 7.71 eV (30.8% of its energy). Nothing else leaves within 554 fs. No bond is left broken or new.", "the_trajectory_in_r²SCAN": {"fs": 554, "steps": 226, "the_projectile's_greatest_depth_Å": -1.63, "its_closest_approaches_Å": {"O": 1.61, "W": 1.94}, "what_came_clear": [{"what": "Ar", "through": "the top", "clear_after_fs": 96, "kinetic_energy_far_away_eV": 7.71, "degrees_from_the_normal": 12, "turned_by_degrees": 168, "cost_of_the_rest_of_its_way_when_taken_out_eV": 0.02}], "greatest_kinetic_energy_of_one_of_the_slab's_atoms_eV": {"W": {"in_the_trajectory": 3.66, "from_a_head-on_collision_of_two_free_atoms": 14.66}, "O": {"in_the_trajectory": 4.27, "from_a_head-on_collision_of_two_free_atoms": 20.42}}, "where_the_energy_is_at_the_end_eV": {"the_motion_of_all_that_left": 7.71, "the_motion_of_all_that_stayed": 5.66, "potential_energy": 5.05, "taken_up_by_friction": 6.77, "lost_in_changes_of_electronic_state": 0.0, "lost_by_the_total's_error": -0.19}, "some_steps": {"columns": ["fs", "the projectile's depth, Å", "its kinetic energy, eV", "its nearest atom, Å", "the slab's kinetic energy, eV", "the potential energy, eV"], "rows": [[1.2, -4.41, 25.01, "O 3.31", 0.0, -0.02], [7.1, -3.76, 24.85, "O 2.68", 0.0, 0.11], [13.0, -3.12, 23.37, "O 2.09", 0.05, 1.52], [20.4, -2.4, 15.04, "O 1.63", 1.72, 8.18], [31.2, -1.76, 3.36, "O 1.91", 4.12, 17.49], [36.4, -1.64, 0.73, "W 1.94", 5.68, 18.59], [53.9, -2.06, 4.92, "O 2.11", 9.67, 10.39], [65.8, -2.68, 7.0, "O 2.38", 4.98, 13.04], [76.7, -3.31, 7.66, "O 2.82", 4.16, 13.2], [87.3, -3.95, 7.73, "O 3.40", 6.11, 11.12], [127.9, null, null, null, 5.7, 11.31], [538.7, null, null, null, 4.73, 6.17]]}}, "the_hardest_collision": {"about": "The step with the greatest force on the projectile, before anything had left. Its potential energy counts from the slab at rest and the projectile far away, and is a single point in each method on r²SCAN's structures. ", "fs": 36.4, "depth_Å": -1.64, "nearest_atom": "W", "distance_Å": 1.94, "r²SCAN_force_eV_per_Å": 21.3, "the_projectile's_kinetic_energy_eV": 0.73, "potential_energy_eV": {"r²SCAN": 18.59, "r²SCAN+rVV10": 18.33, "PBEsol": 17.61, "RPBE": 19.66}, "the_methods'_spread": "2.05 eV, which is 8% of the impact's energy"}, "starting_structure": {"about": "36 atoms at and beneath the first contact, relaxed in r²SCAN. All places are in Cartesian Å, with x and y from the aim, and z from the host's top. The line of flight crosses x = y = 0 at z = 3.19.", "cell": [[8.579, -10.784, 0.0], [13.821, 4.044, 0.0], [0.0, 0.0, 24.1]], "atoms": ["O -0.68 0.33 1.19", "O 1.70 -1.01 1.19", "O -1.16 -2.36 1.19", "O 2.18 1.68 1.19", "O -0.21 3.03 1.19", "O -3.07 1.68 1.19", "O -3.54 -1.01 1.19", "O 1.22 -3.71 1.19", "O 4.56 0.34 1.19", "O 4.08 -2.36 1.19", "W 1.02 0.43 0.00", "W -1.83 -0.91 0.00", "W -1.36 1.78 0.00", "W 0.55 -2.26 0.00", "W 1.50 3.13 0.00", "W 3.41 -0.91 0.00", "W -4.22 0.44 0.00", "W 3.88 1.78 0.00", "W -2.31 -3.61 0.00", "W -0.88 4.48 0.00", "W 2.93 -3.61 0.00", "W -3.74 3.13 0.00", "W 0.07 -4.96 0.00", "W -0.45 -0.18 -2.24", "W 1.93 -1.52 -2.24", "W 0.02 2.52 -2.24", "W 2.41 1.17 -2.24", "W -0.93 -2.87 -2.24", "W -2.84 1.17 -2.24", "W -3.31 -1.52 -2.24", "W 1.45 -4.22 -2.24", "W -2.36 3.87 -2.24", "W 0.96 0.52 -4.49", "W -1.90 -0.83 -4.49", "W 0.49 -2.17 -4.49", "W -1.42 1.87 -4.49"]}, "run_times": ["r²SCAN relaxation in VASP (156 atoms): 6,117 s on 32 vCPUs (AMD EPYC).", "single points of a free atom or molecule in VASP, in several spin states (r²SCAN) (1 atoms): 32 s on 16 vCPUs (AMD EPYC).", "a leg of a r²SCAN trajectory in VASP, 7 runs (157 atoms): 9,217 to 14,072 s each on 32 vCPUs (AMD EPYC).", "single points in VASP (r²SCAN, r²SCAN+rVV10, PBEsol, RPBE), 2 runs (156 to 157 atoms): 2,178 to 2,474 s each on 32 vCPUs (AMD EPYC).", "single points of a free atom or molecule in VASP, in several spin states (r²SCAN, r²SCAN+rVV10, PBEsol, RPBE) (1 atoms): 54 s on 16 vCPUs (AMD EPYC).", "r²SCAN single point in VASP, with Bader's charges by critic2 (156 atoms): 2,595 s on 32 vCPUs (AMD EPYC)."]}